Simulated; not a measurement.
{"formula": "Zr2V3Ru", "space_group": "R-3m", "property": "Bader charges", "method": {"name": "r²SCAN, with Bader's analysis of the density", "program": "our DFT code", "known_error": "In our tests on over 100 crystals, our DFT code's and VASP's mean charges of an element differed by 0.01 e in the median, and by about 0.3 e at most, in perchlorates, where our DFT code's match a calculation with all the electrons."}, "notes": ["A Bader charge is not an oxidation state: in a salt it's usually smaller, and in an alloy it also counts how the atoms share the space.", "Our own script averages the atoms' charges, and gives any maximum of the density on a bond between two like atoms of a non-metal or metalloid to those atoms.", "Electrons between the atoms, as in an electride, count as an atom's unless the density has a maximum there."], "caution": "The crystal's structure or ground state is in some doubt; see the notes after the results.", "structure": {"cell": {"a": 5.255, "c": 12.409}, "sites": [["Zr", "6c", 0, 0, 0.3746], ["V", "9d", 0.5, 0, 0.5], ["Ru", "3a", 0, 0, 0]], "relaxed_in": "r²SCAN", "starting_structure": "a calculated one from the Alexandria database"}, "values": {"mean_charges_e": {"Zr": 1.2, "V": -0.04, "Ru": -2.28}, "mean_basin_volumes_Å3": {"Zr": 15.3, "V": 14.8, "Ru": 23.8}}, "ground_state": {"method": "r²SCAN", "program": "our DFT code", "energy_above_hull_meV_per_atom": 0, "magnetic_order": "ferrimagnetic", "kind_of_order_is_decided_in_this_method": false}, "notes_on_the_results": {"notes": ["The remaining notes are on the crystal's structure and ground state.", "The magnetic order is undecided, since the lowest states are too close to rank with confidence. DFT often gives a metal weak moments that the real one lacks, so this one's may not be real."]}, "run_times": {"this_property": ["Our DFT code, r²SCAN single point with Bader charges (6 atoms, 1,024 k-points, spin-polarised): 72 s on 16 vCPUs (Intel Xeon)."]}}